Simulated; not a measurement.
{"formula": "VPd3", "space_group": "I4/mmm", "property": "vacancy", "of": {"defect": "V vacancy", "charge": 0}, "method": {"name": "r²SCAN supercell, relaxed in a fixed cell", "program": "dft", "known_error": "In 25 pure metals the vacancy's energy was 0.3 eV from the measured one on average and up to 1.1 eV off; no alloy or metallic compound was checked, and of magnetic compounds only two oxides, whose O vacancies were 0.3 and 0.9 eV too high."}, "notes": ["It is in an antiferromagnetic supercell of 64 atoms that repeats every 10.9 Å.", "In the compound the chemical potential of V is at most its element's, and wherever it is lower, the vacancy costs less by as much.", "The remaining notes are on the crystal's structure and ground state.", "r²SCAN can give a metal moments that are too large, or that the real one lacks, and can choose the wrong order."], "structure": {"cell": {"a": 3.849, "c": 7.827}, "sites": [["V", "2a", 0, 0, 0], ["Pd", "2b", 0, 0, 0.5], ["Pd", "4d", 0, 0.5, 0.25]], "relaxed_in": "r²SCAN", "starting_structure": "a measured one from the Crystallography Open Database"}, "values": {"formation_energy_with_its_atom_put_in_its_element_eV": 2.46, "the_same_with_no_atom_moved_eV": 2.48, "element_as": "bcc V (space group Im-3m)", "change_of_net_moment_muB": 1.6}, "ground_state": {"method": "r²SCAN", "program": "dft", "energy_above_hull_meV_per_atom": 0, "magnetic_order": "antiferromagnetic"}, "notes_on_the_results": {"notes": ["Relaxing moves the nearest atoms: 12 Pd by 0.01 Å outwards on average.", "A learned potential (PET-OMat) gave DFT its first guess, and found no other low minimum by pushing the atoms around this vacancy."]}, "run_times": {"this_property": ["The learned potential PET-OMat, relaxations of a supercell with a vacancy (63 atoms, 1 defect position): 24 s on 16 vCPUs (Intel Xeon).", "r²SCAN relaxation in a fixed cell, 2 runs (16 k-points, spin-polarised, 4 steps): 85 s (64 atoms) and 95 s (63 atoms) on 16 vCPUs (AMD EPYC).", "r²SCAN single point, 3 runs (spin-polarised): from 23 s (8 atoms, 1,440 k-points) to 8.9 min (63 atoms, 180 k-points) on 16 vCPUs (AMD EPYC), summing to 11 min.", "r²SCAN single point (8 atoms, 128 k-points, spin-polarised): 11 s on 4 vCPUs (AMD EPYC).", "Together these used 3.8 vCPU-hours.", "Its runs, timed or not, include those on the perfect crystal, but not any shared ones behind its element's energy."]}}